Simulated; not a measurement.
{"step": "MoF5* → MoF4* + F*", "face": "Mo(110)", "about": "Part of a network of reactions for the thermal atomic layer deposition of Mo on itself. The slab was cut from the crystal at rev-vdW-DF2's lattice (a = 3.149 Å), and is 6.7 Å thick, with its lowest 50% of atoms held. In rev-vdW-DF2's tests of this slab with Cl, CO and an adatom, a finer k-mesh than the energies' moved an energy of adsorption by up to 0.03 eV (1.5%), a wider cell (where the site was the same) by 0.02 eV (0.8%), and more held layers by 0.02 eV (0.9%), where the percentages are of those energies' mean size. ", "method": "Plane-wave PAW DFT in our DFT code. rev-vdW-DF2 made the structures and vibrations, from starts that learned potentials proposed, and r²SCAN+rVV10, optB88-vdW and RPBE are single points on those structures. optB88-vdW is close kin to rev-vdW-DF2, so their agreement shows little, and RPBE has no dispersion, so it binds large fragments too weakly. A star marks what is adsorbed. Each fragment is alone in its cell on a clean face, where a film that grows is crowded and rough. Energies are electronic, with no zero-point energy unless they say so. The slab is Mo64, with its lowest 32 atoms held, in a cell of 1.12 nm² by 25 Å, with a dipole correction. Its k-mesh is 2×2 shifted for structures and 3×3 for energies, which are extrapolated from a Gaussian smearing of 0.2 eV. Each energy had a search for lower electronic states. rev-vdW-DF2's also tested for a magnet, and the other methods have spin only where it found one. Wavenumbers are with the slab held still, so by the reduced mass the stretch of a bond to one of its atoms is too low, by up to about half where that atom is much the lighter. Reactants and products are each at their lowest found, and apart, from runs that aren't among those timed here. For a metal complex that any cycle doses, a whole silane, H2, O2, O3 and N2O, that is only among the forms in which it lands from the gas. Free molecules and solids were relaxed in rev-vdW-DF2 too, in cells and meshes of their own, and each method has one cutoff for them and the slab. Atoms count as bonded within 1.22 times the sum of their covalent radii plus 0.1 Å, and hollows of different stacking aren't told apart.", "search": "The learned potential PET-MAD began 18 scans and 40 guesses with the bonds half made, and refined the lowest, which it also tried at 24 other places. Another learned potential climbed from 32 copies of the lowest tops. DFT tried 3 of the lowest paths, and a lower one may exist. Moves between sites and conformers are taken to be faster than the step. One calculator jumped between all these structures, which is the likely cause of any warning on its trajectory's energy.", "known_errors": ["Against 15 barriers of small molecules on Ru, Rh, Ir and NiAl, derived from measurements (three are those of functionals that match molecular beams, one of them RPBE), the mean absolute error was 0.41 eV (46% of the mean size) in rev-vdW-DF2, 0.50 (55%) in r²SCAN+rVV10, 0.35 (39%) in optB88-vdW and 0.16 (18%) in RPBE. On average rev-vdW-DF2 put the 7 from the gas 0.56 eV (77%) too low, the 5 splittings on the surface 0.29 eV (31%) too low and the 3 recombinations 0.28 eV (22%) too high. In rev-vdW-DF2, 29 differences between them of over 0.2 eV (0.87 on average) were 58% off, and 86% had the right sign. So rev-vdW-DF2 missed our pass mark (0.2 eV and 25%, with differences under 50% off and 85% right in sign). RPBE met it. Trends between faces are barely tested. No measured case had a halogen, a precursor or a large ligand, or was on Mo or a silicide.", "In all 26 whole reactions that were checked against tabulated enthalpies (of metal halides, carbonyls and RuO₄), all four methods put the way from the gaseous precursor to the film too far uphill, by a mean 1.6 to 1.9 eV a molecule (47% to 57% of the mean size). Their spread doesn't show this error, and how it's shared among the steps is unknown.", "A random 162 steps were searched again on PET-MAD alone, about three times as hard and from another seed. In rev-vdW-DF2 its top was over 0.1 eV lower (about 14% of a typical barrier) in 24, and that much higher in 11. Only 10 of the lower ones were converged saddles that lead to the products, and those were at most 0.5 eV lower.", "As a test of the program alone, VASP made r²SCAN+rVV10 single points on the same structures for 1099 steps of smaller fragments without spin. Its barriers differed from our DFT code's by a mean 0.004 eV (0.6% of their mean size), and by at most 0.03."], "outcome": "The top is a saddle that was converged on DFT's forces, with a negative curvature along its mode. DFT relaxations from its two sides gave the structures before and after it. Those could stop at 0.05 eV/Å, so either may be a shelf and no true minimum.", "top_above_the_reactants_eV": {"rev-vdW-DF2": 0.09, "r²SCAN+rVV10": 0.08, "optB88-vdW": 0.09, "RPBE": 0.13, "range": "0.05 eV, of values near zero (0.01 eV without RPBE)"}, "top_above_the_free_molecule_eV": {"rev-vdW-DF2": -3.91, "r²SCAN+rVV10": -4.44, "optB88-vdW": -3.99, "RPBE": -2.49, "range": "1.95 eV, 53% of their mean size (0.53 eV without RPBE)", "signs": "agree"}, "reaction_energy_eV": {"rev-vdW-DF2": -0.63, "r²SCAN+rVV10": -0.6, "optB88-vdW": -0.64, "RPBE": -0.44, "range": "0.20 eV, 35% of their mean size (0.04 eV without RPBE)", "signs": "agree"}, "rates": {"about": "By transition-state theory, at kT/h over the highest in free energy of the top and the two sides, with no tunnelling, diffusion or count of equivalent paths. Where two fragments meet, a constant is per site, and is to be multiplied by both coverages. The adsorbate's atoms vibrate harmonically on a rigid slab, with imaginary modes and those under 50 cm⁻¹ raised to that, which understates the entropy of what is loosely bound.", "°C": [200, 300, 400], "forward": {"rev-vdW-DF2_zero_point_change_to_the_top_eV": -0.01, "rev-vdW-DF2_prefactor_over_the_top_at_300_°C_per_s": "1.6e+12", "log10_rate_constant_per_s": {"rev-vdW-DF2": [11.3, 11.4, 11.6], "r²SCAN+rVV10": [11.4, 11.6, 11.7], "optB88-vdW": [11.3, 11.5, 11.6], "RPBE": [10.9, 11.1, 11.3], "range": [0.5, 0.5, 0.4], "range_without_RPBE": [0.1, 0.2, 0.1]}}, "backward": {"rev-vdW-DF2_zero_point_change_to_the_top_eV": 0.01, "rev-vdW-DF2_prefactor_over_the_top_at_300_°C_per_s": "1.6e+12", "log10_rate_constant_per_s": {"rev-vdW-DF2": [4.4, 5.7, 6.7], "r²SCAN+rVV10": [4.9, 6.1, 7.0], "optB88-vdW": [4.3, 5.7, 6.7], "RPBE": [6.0, 7.1, 7.9], "range": [1.7, 1.4, 1.2], "range_without_RPBE": [0.6, 0.4, 0.3]}}, "from_the_gas": {"about": "Of an ideal gas that is trapped at every collision, and then either leaves or takes this step, on 15 sites a nm².", "collisions_per_site_and_s_at_10_Pa": [5800.0, 5300.0, 4900.0], "log10_chance_per_collision": {"rev-vdW-DF2": [0.0, 0.0, 0.0], "r²SCAN+rVV10": [0.0, 0.0, 0.0], "optB88-vdW": [0.0, 0.0, 0.0], "RPBE": [0.0, 0.0, 0.0], "range": [0.0, 0.0, 0.0], "range_without_RPBE": [0.0, 0.0, 0.0]}}}, "in_rev-vdW-DF2": {"apart": {"MoF5*": "Mo to 4 Mo; F to 1 Mo (×4)", "MoF4*": "Mo to 4 Mo; F to 1 Mo (×4)", "F*": "F to 3 Mo"}, "along_the_path": {"before": {"eV_against_the_top_on_the_structures_mesh": -0.09, "parting_Mo1–F3_Å": 2.03, "bonded": "Mo to 4 Mo; F to 1 Mo (×4)"}, "top": {"eV_against_the_top_on_the_structures_mesh": 0.0, "parting_Mo1–F3_Å": 2.15, "bonded": "Mo to 4 Mo; F to 1 Mo (×4)"}, "after": {"eV_against_the_top_on_the_structures_mesh": -0.77, "parting_Mo1–F3_Å": 4.66, "bonded": "Mo to 4 Mo; F to 1 Mo (×3); F to 3 Mo"}}, "at_the_top": {"bonds_to_the_slab_Å": {"Mo1–Mo(s)": [2.55, 2.72, 2.92, 2.98], "F2–Mo(s)": [2.11], "F3–Mo(s)": [2.15], "F5–Mo(s)": [2.15], "F6–Mo(s)": [2.13]}, "own_bonds_Å": {"Mo1–F2": 2.08, "Mo1–F3": 2.15, "Mo1–F4": 1.91, "Mo1–F5": 2.02, "Mo1–F6": 2.03}, "bader_charge_e": -1.59, "bader_charges_e": {"Mo1": 1.7, "F2": -0.68, "F3": -0.69, "F4": -0.6, "F5": -0.66, "F6": -0.66}, "work_function_eV": {"clean": 4.84, "with_it": 5.79}, "d_band_centre_of_the_bonded_atoms_when_clean_eV": -0.21, "moment_of_the_cell_μB": 0.67, "largest_move_of_a_slab_atom_Å": 0.15, "wavenumbers_cm-1": "45i 75 106 122 155 160 167 191 212 257 295 312 324 398 428 451 474 599", "structure_Å": "Mo1 0.00 0.00 2.08; F2 1.75 -1.11 2.24; F3 -1.69 -1.32 1.96; F4 -0.14 -0.28 3.97; F5 1.29 1.55 2.22; F6 -1.56 1.30 2.20; Mo(s) 1.93 -1.16 0.14; Mo(s) 1.15 1.45 0.08; Mo(s) -0.77 -1.29 0.02; Mo(s) -1.59 1.41 0.08"}}, "doubts": ["Some of these results are doubtful; see the notes after them."], "notes_on_the_results": {"doubts": ["On PET-MAD the molecule broke as it landed in 55 of 64 tries, so it probably also has a faster way to split than this one."]}, "run_times": ["a search for a fragment's poses with the learned potential PET-MAD (70 atoms): 391 s on 16 vCPUs (AMD EPYC).", "a search for a step's saddles with the learned potential PET-MAD (70 atoms): 456 s on 16 vCPUs (AMD EPYC).", "rev-vdW-DF2 search for a saddle and its ends in our DFT code, with the learned potential PET-MAD choosing the steps, 2 runs (70 atoms): 483 to 1,349 s each on 16 vCPUs (AMD EPYC).", "rev-vdW-DF2 relaxation of a slab in our DFT code (64 atoms): 29 s on 16 vCPUs (AMD EPYC).", "rev-vdW-DF2 single point on a slab in our DFT code, with a search for lower electronic states, 3 runs (64 to 70 atoms): 20 to 281 s each on 16 vCPUs (AMD EPYC).", "r²SCAN+rVV10 single point on a slab in our DFT code, with a search for lower electronic states, 2 runs (64 to 70 atoms): 166 to 293 s each on 16 vCPUs (AMD EPYC).", "optB88-vdW single point on a slab in our DFT code, with a search for lower electronic states, 2 runs (64 to 70 atoms): 41 to 203 s each on 16 vCPUs (AMD EPYC).", "RPBE single point on a slab in our DFT code, with a search for lower electronic states, 2 runs (64 to 70 atoms): 45 to 177 s each on 16 vCPUs (AMD EPYC).", "searches for saddles and their ends with a learned potential, and not DFT (70 atoms): 22 s on one shared H100.", "rev-vdW-DF2 force constants of an adsorbate by finite differences in our DFT code (70 atoms): 1,190 s on 16 vCPUs (AMD EPYC)."]}